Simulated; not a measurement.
{"formula": "Ca3Zr2NbN6", "space_group": "C2/m", "property": "orbital make-up of the electronic states", "method": {"name": "r²SCAN, with Löwdin's projections of the states", "program": "our DFT code", "known_error": "In our tests on 61 crystals, our DFT code and VASP agreed within 0.05 eV on a centre and 1 point on a share nine times in ten, but another choice of orbitals often changes a share by 10 to 60% of itself, and typically moves a centre by 0.1 eV, or by 0.3 for an early metal's d and 0.7 for a metal's p."}, "notes": ["Our DFT code projects the states on free atoms' orbitals, made orthogonal by Löwdin's method, and our own script averages over energy, so counts and shares are approximate.", "A shell's centre is the mean energy of the middle 80% of its filled states, over all its element's atoms, and its marks are the means around their 10% and 90% points. Its count includes its share of the bonds, so a formally empty shell has one too.", "What a shell has below the lowest energy that is counted, as in the 2s bands of N, O and F, is left out, so its count can be short.", "Energies are from the Fermi level, and states are counted down to −12 eV. A shell may have gaps between its marks, so its centre is a mean and needn't be a level. Weight in a distant band can pull a mark far out, and the centre too.", "Densities of states are of both spins, and are converged to about 5%, except beside narrow peaks and in dips. Those at the Fermi level are averaged over about 0.1 eV, so beside a steep edge they take in its tail.", "The rest of the states lies in shells that aren't named, such as most elements' outer s, or in no orbital, as between the atoms. Most metals' empty p shells aren't projected on, so their neighbours' counts and shares take in part of that weight.", "The empty d shell of Ca is projected on for the shares, and not for the counts.", "The d shell of Ca is wide enough to take in part of the neighbours' states, so its weight at the Fermi level can be too high."], "values": {"filled_shells": {"Zr 4d": {"electrons_per_atom": 2.2, "centre_eV": -4.36, "lower_mark_eV": -5.7, "upper_mark_eV": -2.0}, "Nb 4d": {"electrons_per_atom": 3.0, "centre_eV": -4.72, "lower_mark_eV": -5.8, "upper_mark_eV": -2.0}, "N 2p": {"electrons_per_atom": 4.4, "centre_eV": -3.92, "lower_mark_eV": -5.4, "upper_mark_eV": -2.5}}, "states_at_the_fermi_level_per_eV_per_atom": 0.17, "mean_states_per_eV_per_atom_in_ranges_from_the_fermi_level": {"−1.5 to 0 eV": 0.056, "−0.3 to 0 eV": 0.14, "0 to 0.3 eV": 0.21, "0 to 1.5 eV": 0.3}, "shares_at_the_fermi_level_percent": {"Nb 4d": 27, "Zr 4d": 27, "Ca 3d": 22, "N 2p": 20, "the rest": 4}, "states_at_the_fermi_level_per_eV_per_atom_of_its_element": {"Ca 3d": 0.15, "Zr 4d": 0.27, "Nb 4d": 0.55, "N 2p": 0.067}}, "structure": {"cell": {"a": 5.649, "b": 9.783, "c": 5.88, "beta": 108.7}, "sites": [["Ca", "2a", 0, 0, 0], ["Ca", "4g", 0, 0.3336, 0], ["Zr", "4h", 0, 0.1666, 0.5], ["Nb", "2d", 0, 0.5, 0.5], ["N", "4i", 0.2471, 0, 0.7138], ["N", "8j", 0.2333, 0.338, 0.714]], "relaxed_in": "r²SCAN", "starting_structure": "a calculated one from the Alexandria database"}, "ground_state": {"method": "r²SCAN", "program": "our DFT code", "energy_above_hull_meV_per_atom": 8, "magnetic_order": "none"}, "notes_on_the_results": {"notes": ["Within 1.5 eV of the Fermi level the density of states, per eV and atom and averaged over about 0.1 eV, is highest (0.53) at +0.85 eV. It stays above half of that from +0.28 to +1.08 eV. Unaveraged, it is under 0.002, as in a gap or a very light band, from about −1.68 to −0.98 eV.", "The remaining notes are on the crystal's structure and ground state.", "The ground state's Fermi level lies about 1.0 eV above a gap of about 0.6 eV, with 1 electron between them for every 12 atoms."]}, "run_times": {"this_property": ["Our DFT code, r²SCAN single point with density of states, 2 runs (12 atoms, 448 k-points, 2,352-point k-mesh for the density of states): 48 to 49 s each on 16 vCPUs (AMD EPYC).", "Of these, the runs added for the analysis of the shells (methods run: r²SCAN) used 13 vCPU-minutes.", "Of these, the runs added for the analysis of the Fermi level (methods run: r²SCAN) used 13 vCPU-minutes.", "A calculation may also rest on runs that weren't added for it."]}}